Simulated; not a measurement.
{"formula": "Cs4Li2BiSb", "space_group": "P-6m2", "property": "effective masses", "method": {"name": "r²SCAN+rVV10 without spin–orbit coupling or phonons, as the bare bands' conductivity masses, averaged over each edge's carriers at 300 K", "program": "The DFT code and BoltzTraP2 26.3.1"}, "notes": ["A carrier's mass is the harmonic mean over directions.", "The distance to the next band is the least at one k-point, among the states within 0.1 eV of the edge.", "Spin–orbit coupling on its heavy atoms can change the masses markedly.", "Spin–orbit coupling splits a degenerate valence top, and can make the holes' density-of-states mass lighter.", "The remaining notes are on the crystal's structure and ground state.", "The ground state's two gaps alone don't show whether spin–orbit coupling has inverted the bands.", "Without spin–orbit coupling, the gap in r²SCAN+rVV10 of a compound of Pb, Bi or Po can be far wider than the real one, as it is in PbTe and Bi₂Te₃.", "With spin–orbit coupling a gap in r²SCAN+rVV10 is usually too narrow, unless the bands are inverted, so it needn't be nearer the real one than the gap without."], "caution": "Some of these results are doubtful; see the notes after them.", "structure": {"cell": {"a": 5.469, "c": 13.105}, "sites": [["Cs", "2g", 0, 0, 0.3401], ["Cs", "2h", "1/3", "2/3", 0.1641], ["Li", "1e", "2/3", "1/3", 0], ["Li", "1f", "2/3", "1/3", 0.5], ["Bi", "1a", 0, 0, 0], ["Sb", "1d", "1/3", "2/3", 0.5]], "relaxed_in": "r²SCAN+rVV10", "starting_structure": "a calculated one from the Open Quantum Materials Database"}, "values": {"electron_mass_mₑ": 0.2, "electron_masses_by_direction_mₑ": {"in the ab plane": 0.18, "along c": 0.27}, "electron_density_of_states_mass_mₑ": 0.2, "effective_density_of_conduction_states_at_300_K_per_cm3": 2.2e+18, "conduction_bottom_at": "Γ", "distance_to_the_next_conduction_band_eV": 1.19, "hole_mass_mₑ": 2.3, "hole_masses_by_direction_mₑ": {"in the ab plane": 1.8, "along c": 5.3}, "hole_density_of_states_mass_mₑ": 3.6, "effective_density_of_valence_states_at_300_K_per_cm3": 1.7e+20, "valence_top_at": "Γ", "distance_to_the_next_valence_band_eV": 0.0}, "ground_state": {"method": "r²SCAN+rVV10", "program": "dft", "energy_above_hull_meV_per_atom": 85, "magnetic_order": "none"}, "notes_on_the_results": {"notes": ["Two bands meet at the valence top, to within 5 meV.", "Spin–orbit coupling may invert these bands, which would make these masses false."], "on_the_method": {"known_error": "Spin–orbit coupling takes much of this crystal's gap, so these masses can be far off, which our tests don't cover."}}, "run_times": {"this_property": ["r²SCAN+rVV10 single point with band energies, 3 runs (8 atoms, 108 k-points): from 20 s (bands at 6 k-points) to 30 s (bands at 34 k-points) on 4 vCPUs (Intel Xeon), summing to 71 s.", "r²SCAN+rVV10 single point with band energies, 3 runs (8 atoms, 108 k-points): from 14 s (bands at 115 k-points) to 25 s (bands at 320 k-points) on 16 vCPUs (Intel Xeon), summing to 57 s.", "BoltzTraP2, band interpolation and Boltzmann transport (8 atoms, 5 bands, 161 irreducible k-points): 12 s on 4 vCPUs (AMD EPYC).", "Together these used 21 vCPU-minutes."]}}